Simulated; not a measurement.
{"material": "amorphous Sr₀.₆La₀.₄O₁.₂ on InGaAs₂", "family": "amorphous insulators on silicon, germanium and other cubic channels", "design": {"channel": "InGaAs2", "host": "Sr", "guest": "La", "share": 0.4, "nitrogen": 0}, "what": "one periodic stack of amorphous Sr₀.₆La₀.₄O₁.₂ and InGaAs₂(001), with two interfaces", "formula": "Ga24In24La24Sr36As40O84", "method": "A stack is periodic, with two abrupt interfaces on InGaAs₂(001), and has no native oxide, interlayer, hydrogen or fixed charge. Both of the channel's faces end in Ga and In. The insulator has just enough extra anions to take the electrons of the faces' cut bonds. The channel is an unstrained, ordered cell of eight atoms, and not a random alloy. The insulator was melted and quenched between the faces by the learned potential PET-MAD, with every mass set to 25 u, under restraints that keep the channel whole, its back bonds free of anions, the anions apart and the film unpolarised. Then r²SCAN relaxed it for up to about eight steps at one k-point, with the channel's inner planes held, and lined up the two sides by the potentials at their atoms. The insulator's edges are medians over 6 cells of the glass alone, which PET-MAD quenched and r²SCAN relaxed. They are from PBE0 with 1/ε∞ of exact exchange, in one snapshot of PET-MAD's zero-point and 300 K vibrations. The channel's edges are HSE06's at r²SCAN's lattice, with the valence edge raised as spin–orbit coupling raises r²SCAN's. The code is our DFT code, but for the channel's lattice and spin–orbit shift and the glass's ε∞, which are VASP's.", "check_against_measurements": {"summary": "This method failed its check, against internal photoemission from one group on 12 channels and photoemission from seven groups on silicon. Between channels, a change in the insulator's conduction edge over the channel's valence edge was 0.68 eV off (root mean square), where 0.5 was allowed and predicting no change gives 0.70. A change of insulator was 0.69 eV off for electrons, against 0.64, and 0.87 for holes, against 0.92. Without silica, both were about twice as far off as predicting no change. Against internal photoemission, the conduction edges of insulators other than silica lay 0.5 eV too low on silicon, on average, and 0.5 eV too high on germanium. Barriers for holes were 0.7 eV too high on average, and Al₂O₃'s and HfO₂'s on silicon 0.9 to 2.3 eV too high. Nine of the alloy channels weren't compared, SiGe among them. The channel's gap, which the barrier for electrons subtracts, is unchecked, as are the density, the permittivity and the bonds.", "properties": {}}, "caveats": ["The potential feels no long-range field, and it sets where the ions near the interface end up, and so the interface's dipole. Melting eight pairs again in r²SCAN moved their mean barriers by up to 0.7 eV, and the standard errors leave that out.", "A stack has a gap if r²SCAN gives it over 0.3 eV at its one k-point. The others are averaged in, and the mean is unsound if they are the majority.", "By our own rule, a cell is partly crystallised if its cations' strongest Bragg peak is over half a perfect crystal's. Glassy ones have 0.15 to 0.4 of it, and some lie between.", "The hybrid's gaps of these glasses can miss those of real films by about 2 eV either way. Silica's is 9.9 eV against a measured 8.9 (Afanas'ev and Stesmans, 2000)."], "this_stack": {"electron_barrier_ev": 2.562, "hole_barrier_ev": 1.369, "r2scan_gap_at_one_k_point_ev": 1.303}, "mean_of_all_stacks": {"electron_barrier_ev": 2.131, "hole_barrier_ev": 1.8, "percent_with_a_gap": 100.0}, "partly_crystallised": false, "strongest_bragg_peak_of_the_cations": 0.274, "mean_atom_of_the_channel_faces": {"bonds_to_insulator_anions": 1.938, "bonds_to_insulator_cations": 0.0, "bonds_along_the_face": 0.0, "share_with_under_four_bonds": 0.062}, "largest_force_left_ev_angstrom": 0.096, "quench_ps": 13.8, "structure_from_learned_potential": {"lattice_angstrom": [[11.782, 0.0, 0.0], [0.0, 11.782, 0.0], [0.0, 0.0, 36.744]], "sites_fractional": [["Ga", 0.0036, 0.0218, 0.4081], ["In", 0.2806, 0.2949, 0.4122], ["Ga", 0.036, 0.5375, 0.3986], ["In", 0.2607, 0.7696, 0.3922], ["Ga", 0.4864, 0.9975, 0.4019], ["In", 0.7082, 0.2057, 0.4092], ["Ga", 0.5001, 0.4967, 0.396], ["In", 0.7293, 0.7211, 0.3966], ["As", 0.121, 0.3751, 0.365], ["As", 0.3782, 0.1389, 0.3668], ["As", 0.1064, 0.8916, 0.3622], ["As", 0.3912, 0.6301, 0.3576], ["As", 0.6176, 0.3601, 0.3633], ["As", 0.8791, 0.1307, 0.3661], ["As", 0.6086, 0.8726, 0.3614], ["As", 0.891, 0.6278, 0.3595], ["Ga", 0.998, 0.2513, 0.3225], ["In", 0.2515, 0.0079, 0.3224], ["Ga", 0.0034, 0.7571, 0.32], ["In", 0.2486, 0.4994, 0.3209], ["Ga", 0.4983, 0.2477, 0.3214], ["In", 0.7529, 0.0012, 0.3224], ["Ga", 0.5027, 0.7528, 0.3184], ["In", 0.749, 0.494, 0.3215], ["As", 0.1151, 0.125, 0.2806], ["As", 0.385, 0.375, 0.2806], ["As", 0.1151, 0.625, 0.2806], ["As", 0.385, 0.875, 0.2806], ["As", 0.6151, 0.125, 0.2806], ["As", 0.885, 0.375, 0.2806], ["As", 0.6151, 0.625, 0.2806], ["As", 0.885, 0.875, 0.2806], ["Ga", 0.0, 0.0, 0.2405], ["In", 0.25, 0.25, 0.2405], ["Ga", 0.0, 0.5, 0.2405], ["In", 0.25, 0.75, 0.2405], ["Ga", 0.5, 0.0, 0.2405], ["In", 0.75, 0.25, 0.2405], ["Ga", 0.5, 0.5, 0.2405], ["In", 0.75, 0.75, 0.2405], ["As", 0.1151, 0.375, 0.2004], ["As", 0.385, 0.125, 0.2004], ["As", 0.1151, 0.875, 0.2004], ["As", 0.385, 0.625, 0.2004], ["As", 0.6151, 0.375, 0.2004], ["As", 0.885, 0.125, 0.2004], ["As", 0.6151, 0.875, 0.2004], ["As", 0.885, 0.625, 0.2004], ["Ga", 0.0, 0.25, 0.1603], ["In", 0.25, 0.0, 0.1603], ["Ga", 0.0, 0.75, 0.1603], ["In", 0.25, 0.5, 0.1603], ["Ga", 0.5, 0.25, 0.1603], ["In", 0.75, 0.0, 0.1603], ["Ga", 0.5, 0.75, 0.1603], ["In", 0.75, 0.5, 0.1603], ["As", 0.1151, 0.125, 0.1202], ["As", 0.385, 0.375, 0.1202], ["As", 0.1151, 0.625, 0.1202], ["As", 0.385, 0.875, 0.1202], ["As", 0.6151, 0.125, 0.1202], ["As", 0.885, 0.375, 0.1202], ["As", 0.6151, 0.625, 0.1202], ["As", 0.885, 0.875, 0.1202], ["Ga", 0.0059, 0.9967, 0.0806], ["In", 0.2525, 0.2479, 0.0797], ["Ga", 0.0003, 0.5012, 0.0831], ["In", 0.2538, 0.7457, 0.08], ["Ga", 0.5026, 0.9988, 0.0793], ["In", 0.7528, 0.2441, 0.0783], ["Ga", 0.4952, 0.502, 0.0793], ["In", 0.745, 0.7539, 0.0804], ["As", 0.1199, 0.3887, 0.0432], ["As", 0.3735, 0.1054, 0.0366], ["As", 0.1232, 0.8712, 0.0392], ["As", 0.3783, 0.6213, 0.0355], ["As", 0.6141, 0.3789, 0.0371], ["As", 0.8889, 0.1071, 0.0389], ["As", 0.62, 0.8762, 0.035], ["As", 0.8842, 0.6245, 0.0439], ["Ga", 0.9923, 0.2645, 0.0104], ["In", 0.2621, 0.9496, 0.9889], ["Ga", 0.0018, 0.7409, 0.0034], ["In", 0.2096, 0.5319, 0.9946], ["Ga", 0.4961, 0.2388, 0.0068], ["In", 0.7962, 0.9481, 0.9954], ["Ga", 0.4947, 0.7516, 0.9973], ["In", 0.7812, 0.4849, 0.0013], ["La", 0.0335, 0.278, 0.844], ["O", 0.8513, 0.7567, 0.564], ["O", 0.7886, 0.2727, 0.4548], ["Sr", 0.8378, 0.1194, 0.7857], ["O", 0.5461, 0.8525, 0.5033], ["O", 0.6089, 0.1265, 0.8861], ["O", 0.3481, 0.5077, 0.822], ["Sr", 0.4955, 0.081, 0.5428], ["La", 0.5236, 0.5315, 0.8488], ["Sr", 0.2425, 0.4735, 0.8798], ["O", 0.4773, 0.2385, 0.9582], ["Sr", 0.5549, 0.6784, 0.772], ["O", 0.6101, 0.5884, 0.4181], ["La", 0.7082, 0.6482, 0.9193], ["O", 0.7103, 0.9189, 0.6136], ["O", 0.0346, 0.4729, 0.8769], ["O", 0.0698, 0.2438, 0.9675], ["La", 0.0759, 0.3943, 0.7437], ["La", 0.3946, 0.9067, 0.7249], ["La", 0.8457, 0.2987, 0.6909], ["Sr", 0.7461, 0.1224, 0.6171], ["O", 0.2559, 0.4396, 0.9493], ["O", 0.0753, 0.6017, 0.7169], ["O", 0.7404, 0.2527, 0.7461], ["La", 0.7924, 0.9259, 0.8868], ["Sr", 0.1681, 0.0625, 0.5831], ["O", 0.2864, 0.0342, 0.6368], ["O", 0.2031, 0.976, 0.7172], ["O", 0.6059, 0.066, 0.4284], ["O", 0.5423, 0.4656, 0.7534], ["O", 0.4105, 0.6414, 0.484], ["Sr", 0.3456, 0.7851, 0.5303], ["Sr", 0.9845, 0.7467, 0.4522], ["La", 0.8799, 0.636, 0.741], ["Sr", 0.2862, 0.2558, 0.519], ["Sr", 0.0411, 0.7602, 0.915], ["O", 0.4152, 0.5802, 0.8996], ["O", 0.9856, 0.7136, 0.7936], ["O", 0.3866, 0.0747, 0.8168], ["Sr", 0.0509, 0.7096, 0.5521], ["O", 0.1654, 0.3153, 0.794], ["O", 0.9713, 0.503, 0.443], ["O", 0.7508, 0.7518, 0.4518], ["La", 0.6698, 0.849, 0.5572], ["Sr", 0.2033, 0.4725, 0.5943], ["O", 0.0038, 0.5305, 0.5893], ["La", 0.4781, 0.9719, 0.6331], ["Sr", 0.2039, 0.9826, 0.8712], ["La", 0.7102, 0.3962, 0.7865], ["O", 0.2012, 0.6183, 0.6439], ["O", 0.0246, 0.1047, 0.8183], ["Sr", 0.5778, 0.1901, 0.7082], ["O", 0.1078, 0.1101, 0.432], ["La", 0.916, 0.8887, 0.6141], ["Sr", 0.9834, 0.0272, 0.698], ["La", 0.3019, 0.5966, 0.6976], ["Sr", 0.0072, 0.2873, 0.4445], ["O", 0.8532, 0.7313, 0.8843], ["La", 0.974, 0.8975, 0.8146], ["O", 0.9014, 0.4696, 0.7741], ["O", 0.6931, 0.5772, 0.8171], ["O", 0.7999, 0.1046, 0.6837], ["O", 0.1012, 0.8604, 0.5894], ["O", 0.6992, 0.6991, 0.7273], ["O", 0.3792, 0.1976, 0.7346], ["Sr", 0.9837, 0.0817, 0.9384], ["La", 0.7214, 0.2873, 0.8818], ["Sr", 0.4772, 0.4708, 0.9493], ["O", 0.3808, 0.8932, 0.4254], ["O", 0.1905, 0.0207, 0.944], ["O", 0.553, 0.8898, 0.7672], ["O", 0.0176, 0.3745, 0.6584], ["O", 0.1684, 0.2791, 0.5707], ["Sr", 0.6277, 0.5197, 0.6919], ["O", 0.4667, 0.7569, 0.8377], ["La", 0.4419, 0.6582, 0.6134], ["O", 0.4742, 0.8414, 0.5824], ["O", 0.4912, 0.2934, 0.5342], ["Sr", 0.2698, 0.7158, 0.8144], ["Sr", 0.5063, 0.5042, 0.5271], ["O", 0.7622, 0.0234, 0.9456], ["La", 0.4053, 0.7752, 0.9028], ["O", 0.5609, 0.3306, 0.8357], ["O", 0.4102, 0.9951, 0.8921], ["O", 0.3893, 0.4339, 0.4246], ["Sr", 0.7045, 0.2691, 0.5211], ["Sr", 0.2465, 0.5443, 0.462], ["La", 0.3725, 0.3638, 0.7712], ["O", 0.5903, 0.5602, 0.5869], ["O", 0.933, 0.9398, 0.4433], ["O", 0.9648, 0.0809, 0.6124], ["O", 0.6373, 0.4649, 0.9023], ["O", 0.1634, 0.8979, 0.8035], ["O", 0.9173, 0.2571, 0.9028], ["O", 0.9125, 0.9392, 0.7541], ["Sr", 0.7906, 0.5356, 0.5684], ["Sr", 0.2583, 0.2258, 0.9465], ["O", 0.774, 0.3146, 0.5824], ["Sr", 0.5739, 0.3469, 0.6084], ["O", 0.8414, 0.5118, 0.6924], ["O", 0.0507, 0.2094, 0.7234], ["O", 0.2235, 0.7738, 0.8816], ["O", 0.3881, 0.7944, 0.6695], ["La", 0.4253, 0.1917, 0.86], ["O", 0.5403, 0.1366, 0.6066], ["Sr", 0.8992, 0.5833, 0.8357], ["Sr", 0.9797, 0.2962, 0.5976], ["O", 0.8749, 0.3434, 0.9894], ["O", 0.7059, 0.4758, 0.5123], ["O", 0.1421, 0.6466, 0.4153], ["O", 0.405, 0.8549, 0.9699], ["O", 0.2911, 0.0495, 0.5234], ["O", 0.0925, 0.6497, 0.9735], ["O", 0.54, 0.9944, 0.6927], ["O", 0.7497, 0.9707, 0.8281], ["La", 0.0043, 0.5673, 0.6554], ["O", 0.992, 0.8264, 0.6702], ["O", 0.8334, 0.541, 0.9503], ["O", 0.9929, 0.9457, 0.8866], ["Sr", 0.1954, 0.842, 0.6475], ["O", 0.3268, 0.7296, 0.7487], ["O", 0.6659, 0.3269, 0.667], ["O", 0.2423, 0.2515, 0.8812], ["O", 0.6133, 0.8479, 0.9057], ["La", 0.5246, 0.7522, 0.4535], ["Sr", 0.741, 0.9639, 0.4697], ["Sr", 0.1094, 0.8029, 0.7406], ["O", 0.6968, 0.0347, 0.5314], ["O", 0.2613, 0.4278, 0.7269], ["La", 0.984, 0.4084, 0.9357], ["La", 0.5515, 0.02, 0.9343], ["Sr", 0.7119, 0.9053, 0.7187], ["Sr", 0.2097, 0.9691, 0.4696], ["Sr", 0.2407, 0.1695, 0.6875], ["O", 0.5665, 0.657, 0.9652], ["O", 0.145, 0.7737, 0.4942], ["O", 0.2047, 0.3328, 0.4625], ["O", 0.3305, 0.5993, 0.5635], ["La", 0.5428, 0.9376, 0.826], ["O", 0.9182, 0.8362, 0.9727], ["Sr", 0.7645, 0.4912, 0.4533], ["O", 0.8273, 0.2904, 0.8298], ["O", 0.4477, 0.5261, 0.6596], ["Sr", 0.1947, 0.0985, 0.7768]]}, "structure_after_r2scan": {"lattice_angstrom": [[11.782, 0.0, 0.0], [0.0, 11.782, 0.0], [0.0, 0.0, 36.744]], "sites_fractional": [["Ga", 0.0124, 0.0258, 0.4059], ["In", 0.2736, 0.2929, 0.4125], ["Ga", 0.0357, 0.5365, 0.3979], ["In", 0.2613, 0.7698, 0.3928], ["Ga", 0.4861, 0.9952, 0.3991], ["In", 0.7052, 0.2048, 0.4074], ["Ga", 0.4972, 0.4996, 0.3962], ["In", 0.7268, 0.7213, 0.3962], ["As", 0.1199, 0.3742, 0.3638], ["As", 0.3777, 0.1415, 0.3661], ["As", 0.1088, 0.8901, 0.3609], ["As", 0.3892, 0.6313, 0.3571], ["As", 0.6156, 0.3619, 0.3628], ["As", 0.8791, 0.131, 0.365], ["As", 0.6093, 0.8713, 0.3594], ["As", 0.8905, 0.6303, 0.3591], ["Ga", 0.998, 0.2514, 0.3226], ["In", 0.2536, 0.0092, 0.3225], ["Ga", 0.0039, 0.7572, 0.3199], ["In", 0.2486, 0.4992, 0.3212], ["Ga", 0.4979, 0.248, 0.3214], ["In", 0.753, 0.0009, 0.3223], ["Ga", 0.5018, 0.7519, 0.318], ["In", 0.7496, 0.4945, 0.3221], ["As", 0.1151, 0.125, 0.2806], ["As", 0.385, 0.375, 0.2806], ["As", 0.1151, 0.625, 0.2806], ["As", 0.385, 0.875, 0.2806], ["As", 0.6151, 0.125, 0.2806], ["As", 0.885, 0.375, 0.2806], ["As", 0.6151, 0.625, 0.2806], ["As", 0.885, 0.875, 0.2806], ["Ga", 0.0, 0.0, 0.2405], ["In", 0.25, 0.25, 0.2405], ["Ga", 0.0, 0.5, 0.2405], ["In", 0.25, 0.75, 0.2405], ["Ga", 0.5, 0.0, 0.2405], ["In", 0.75, 0.25, 0.2405], ["Ga", 0.5, 0.5, 0.2405], ["In", 0.75, 0.75, 0.2405], ["As", 0.1151, 0.375, 0.2004], ["As", 0.385, 0.125, 0.2004], ["As", 0.1151, 0.875, 0.2004], ["As", 0.385, 0.625, 0.2004], ["As", 0.6151, 0.375, 0.2004], ["As", 0.885, 0.125, 0.2004], ["As", 0.6151, 0.875, 0.2004], ["As", 0.885, 0.625, 0.2004], ["Ga", 0.0, 0.25, 0.1603], ["In", 0.25, 0.0, 0.1603], ["Ga", 0.0, 0.75, 0.1603], ["In", 0.25, 0.5, 0.1603], ["Ga", 0.5, 0.25, 0.1603], ["In", 0.75, 0.0, 0.1603], ["Ga", 0.5, 0.75, 0.1603], ["In", 0.75, 0.5, 0.1603], ["As", 0.1151, 0.125, 0.1202], ["As", 0.385, 0.375, 0.1202], ["As", 0.1151, 0.625, 0.1202], ["As", 0.385, 0.875, 0.1202], ["As", 0.6151, 0.125, 0.1202], ["As", 0.885, 0.375, 0.1202], ["As", 0.6151, 0.625, 0.1202], ["As", 0.885, 0.875, 0.1202], ["Ga", 0.0055, 0.9967, 0.08], ["In", 0.2522, 0.2478, 0.0792], ["Ga", 0.001, 0.5006, 0.0827], ["In", 0.2531, 0.7465, 0.0797], ["Ga", 0.5033, 0.9975, 0.079], ["In", 0.7524, 0.2445, 0.0777], ["Ga", 0.4951, 0.5016, 0.0788], ["In", 0.7451, 0.7536, 0.0802], ["As", 0.1188, 0.3874, 0.0428], ["As", 0.3727, 0.1028, 0.0369], ["As", 0.1227, 0.8725, 0.0394], ["As", 0.3765, 0.6197, 0.0363], ["As", 0.6148, 0.3806, 0.0371], ["As", 0.8867, 0.1065, 0.0389], ["As", 0.618, 0.8742, 0.0355], ["As", 0.8849, 0.624, 0.0446], ["Ga", 0.9881, 0.2652, 0.0098], ["In", 0.2624, 0.9479, 0.988], ["Ga", 0.0019, 0.7399, 0.0039], ["In", 0.2098, 0.5301, 0.9941], ["Ga", 0.4942, 0.2393, 0.0073], ["In", 0.7933, 0.9463, 0.995], ["Ga", 0.4935, 0.748, 0.9973], ["In", 0.7806, 0.4892, 0.0003], ["La", 0.0333, 0.2711, 0.8432], ["O", 0.8493, 0.7531, 0.5616], ["O", 0.7876, 0.2646, 0.453], ["Sr", 0.8427, 0.1142, 0.783], ["O", 0.5348, 0.8626, 0.5029], ["O", 0.6057, 0.1201, 0.8855], ["O", 0.3449, 0.5047, 0.8211], ["Sr", 0.4938, 0.0703, 0.5379], ["La", 0.5209, 0.5261, 0.8471], ["Sr", 0.24, 0.4743, 0.8794], ["O", 0.4723, 0.2405, 0.9593], ["Sr", 0.5497, 0.6709, 0.769], ["O", 0.6104, 0.5909, 0.417], ["La", 0.7041, 0.6462, 0.9183], ["O", 0.712, 0.9171, 0.6113], ["O", 0.0317, 0.4712, 0.8772], ["O", 0.066, 0.2434, 0.9674], ["La", 0.0697, 0.3884, 0.7437], ["La", 0.3897, 0.9005, 0.7214], ["La", 0.8456, 0.285, 0.6909], ["Sr", 0.7406, 0.1203, 0.619], ["O", 0.2571, 0.4389, 0.9493], ["O", 0.0697, 0.594, 0.716], ["O", 0.7338, 0.2437, 0.7455], ["La", 0.7879, 0.924, 0.8849], ["Sr", 0.1651, 0.0609, 0.583], ["O", 0.2823, 0.0315, 0.6367], ["O", 0.1966, 0.9702, 0.7162], ["O", 0.606, 0.0635, 0.425], ["O", 0.536, 0.4564, 0.7515], ["O", 0.4128, 0.6431, 0.4827], ["Sr", 0.3429, 0.7807, 0.5308], ["Sr", 0.9817, 0.7426, 0.4526], ["La", 0.873, 0.6289, 0.7406], ["Sr", 0.2851, 0.2538, 0.5184], ["Sr", 0.0327, 0.7517, 0.9142], ["O", 0.4169, 0.5778, 0.8992], ["O", 0.985, 0.7038, 0.7932], ["O", 0.3835, 0.0717, 0.8163], ["Sr", 0.0504, 0.7008, 0.5524], ["O", 0.1636, 0.3088, 0.7934], ["O", 0.967, 0.5002, 0.4412], ["O", 0.7504, 0.7669, 0.4496], ["La", 0.6714, 0.85, 0.5561], ["Sr", 0.2016, 0.4641, 0.5952], ["O", 0.0014, 0.5225, 0.5877], ["La", 0.4721, 0.968, 0.6304], ["Sr", 0.1955, 0.977, 0.8706], ["La", 0.706, 0.3881, 0.7852], ["O", 0.1977, 0.612, 0.643], ["O", 0.0256, 0.097, 0.8189], ["Sr", 0.5703, 0.1837, 0.7089], ["O", 0.1164, 0.1201, 0.4277], ["La", 0.9164, 0.8877, 0.6124], ["Sr", 0.9829, 0.0148, 0.6984], ["La", 0.2975, 0.5847, 0.6967], ["Sr", 0.0054, 0.2881, 0.4461], ["O", 0.8459, 0.7277, 0.8827], ["La", 0.9705, 0.8878, 0.8135], ["O", 0.8967, 0.464, 0.7743], ["O", 0.6865, 0.574, 0.8138], ["O", 0.799, 0.0898, 0.6839], ["O", 0.1028, 0.8572, 0.5873], ["O", 0.6932, 0.6906, 0.7239], ["O", 0.3711, 0.1859, 0.7347], ["Sr", 0.9794, 0.0789, 0.9382], ["La", 0.7191, 0.2809, 0.88], ["Sr", 0.4784, 0.4666, 0.9481], ["O", 0.3809, 0.8904, 0.4218], ["O", 0.186, 0.0201, 0.9447], ["O", 0.5484, 0.8837, 0.7645], ["O", 0.0184, 0.3666, 0.6565], ["O", 0.1644, 0.2751, 0.569], ["Sr", 0.6251, 0.5052, 0.6902], ["O", 0.461, 0.7545, 0.8367], ["La", 0.4389, 0.649, 0.6129], ["O", 0.4754, 0.8315, 0.5813], ["O", 0.4896, 0.2883, 0.5311], ["Sr", 0.2662, 0.7106, 0.8133], ["Sr", 0.5043, 0.4995, 0.5263], ["O", 0.7602, 0.0188, 0.9454], ["La", 0.4011, 0.7727, 0.9009], ["O", 0.5566, 0.3262, 0.8351], ["O", 0.402, 0.9926, 0.8935], ["O", 0.3852, 0.4329, 0.4228], ["Sr", 0.7008, 0.2613, 0.5214], ["Sr", 0.2442, 0.5492, 0.4639], ["La", 0.3663, 0.3541, 0.7709], ["O", 0.5867, 0.5491, 0.5856], ["O", 0.9561, 0.9438, 0.4439], ["O", 0.9624, 0.0791, 0.6104], ["O", 0.6407, 0.4618, 0.901], ["O", 0.161, 0.8905, 0.8025], ["O", 0.9145, 0.2529, 0.9024], ["O", 0.9124, 0.9275, 0.7538], ["Sr", 0.7863, 0.5288, 0.5676], ["Sr", 0.2549, 0.2241, 0.9461], ["O", 0.7686, 0.3122, 0.5809], ["Sr", 0.568, 0.3381, 0.6071], ["O", 0.8384, 0.4974, 0.6929], ["O", 0.031, 0.2039, 0.7242], ["O", 0.2172, 0.7678, 0.8808], ["O", 0.3866, 0.7872, 0.6667], ["La", 0.421, 0.1861, 0.8602], ["O", 0.5385, 0.1265, 0.6007], ["Sr", 0.8938, 0.5752, 0.8346], ["Sr", 0.975, 0.2931, 0.5959], ["O", 0.8682, 0.343, 0.9904], ["O", 0.7047, 0.4711, 0.5104], ["O", 0.1415, 0.6452, 0.4144], ["O", 0.4044, 0.8512, 0.9701], ["O", 0.2834, 0.0465, 0.5218], ["O", 0.0942, 0.6509, 0.9744], ["O", 0.5369, 0.9909, 0.6895], ["O", 0.7476, 0.9678, 0.8264], ["La", 0.9999, 0.5579, 0.6554], ["O", 0.9899, 0.8215, 0.6673], ["O", 0.8375, 0.5471, 0.9505], ["O", 0.9885, 0.9387, 0.8877], ["Sr", 0.1913, 0.8351, 0.6464], ["O", 0.3196, 0.7228, 0.7461], ["O", 0.6621, 0.3092, 0.6648], ["O", 0.2375, 0.2521, 0.8812], ["O", 0.6099, 0.8436, 0.906], ["La", 0.5248, 0.7603, 0.4544], ["Sr", 0.7528, 0.9742, 0.4677], ["Sr", 0.108, 0.7931, 0.7407], ["O", 0.7006, 0.0351, 0.527], ["O", 0.2556, 0.4136, 0.7247], ["La", 0.9793, 0.4052, 0.9342], ["La", 0.5476, 0.0152, 0.9337], ["Sr", 0.7068, 0.8996, 0.715], ["Sr", 0.1899, 0.9658, 0.4712], ["Sr", 0.2319, 0.1679, 0.6876], ["O", 0.5686, 0.6503, 0.9675], ["O", 0.1447, 0.7622, 0.4923], ["O", 0.2014, 0.336, 0.4622], ["O", 0.3263, 0.5909, 0.5616], ["La", 0.5403, 0.9334, 0.8226], ["O", 0.9163, 0.8342, 0.9743], ["Sr", 0.7594, 0.4815, 0.4517], ["O", 0.8254, 0.2828, 0.8285], ["O", 0.4434, 0.5138, 0.6576], ["Sr", 0.1966, 0.0882, 0.777]]}, "definitions": "The barrier for holes is the channel's valence edge less the insulator's, and that for electrons is the insulator's conduction edge less the channel's. By our own rule, the glass's valence edge passes over one filled level for every 20 anions, which in oxides usually puts it 0.2 to 0.7 eV under the highest, and with nitrogen can put it further. Its conduction edge passes over up to as many empty levels that are spread over fewer than ten atoms.", "run_times": ["r²SCAN and HSE06 on the channel's crystal in our DFT code (8 atoms): 279 s on 16 vCPUs (AMD EPYC).", "melt, quench and vibrations of the glass with PET-MAD, 6 runs (99 atoms): 1,492 to 2,119 s each on 4 vCPUs (AMD EPYC).", "r²SCAN relaxation of the glass in our DFT code, 6 runs (99 atoms): 334 to 785 s each on 16 vCPUs (AMD EPYC, Intel Xeon).", "levels of the glass in our DFT code, once with HSE06 and twice with dielectric-dependent PBE0, 6 runs (99 atoms): 349 to 978 s each on 16 vCPUs (AMD EPYC, Intel Xeon).", "melt and quench of the insulator on the channel with PET-MAD, 10 runs (232 atoms): 476 to 1,099 s each on 16 vCPUs (AMD EPYC, Intel Xeon).", "r²SCAN relaxation of the stack in our DFT code, 10 runs (232 atoms): 401 to 931 s each on 16 vCPUs (AMD EPYC, Intel Xeon)."]}